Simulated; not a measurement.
{"subject": "2H-WS₂ with Br on 1% of the S sites (3.7×10²⁰ cm⁻³)", "series": ["Dopants on 1% of the S sites of 2H-WS₂ (3.7×10²⁰ cm⁻³)", "Br on S in 2H-WS₂"], "host": {"name": "2H-WS₂", "space_group": "P6_3/mmc", "conventional_vectors_ang": {"a": [3.17, 0.0, 0.0], "b": [-1.585, 2.746, 0.0], "c": [0.0, 0.0, 12.494]}, "about": "Its lattice was relaxed beforehand in our DFT code, with r²SCAN+rVV10. It's the bulk layered crystal, and not a monolayer. Where the cell has several layers, only one holds a dopant.", "conduction_edge_at": "0.53 of the way from Γ to K", "valence_edge_at": "Γ"}, "cell": {"about": "One neutral dopant in a periodic cell with the undoped lattice, so the dopants form an ordered array, all of them substitutional, with no pairs, clusters or compensating defects. It doesn't show whether so much can be dissolved, or how much of it would be active in a real sample. In particular, one neutral dopant can't form a negative DX centre by taking another's electron.", "formula": "W50S99Br", "nearest_dopants_apart_ang": 12.5, "vectors_ang": [[0.0, 0.0, 12.494], [7.926, 13.729, 0.0], [-7.926, 13.729, 0.0]]}, "structure": {"method": "r²SCAN+rVV10 in VASP 6.6.1 (our patched build), on a k-mesh of 3×3×3, through Γ, with our own optimiser. PBEsol first relaxed 6 starts with no symmetry in a cell of 72 atoms: the dopant on its site, with its neighbours moved out or in, with a bond broken in either of two ways, and shaken. r²SCAN+rVV10 then relaxed the lowest few there, each with the symmetry that it nearly had, and the best once more with no symmetry and a bond stretched. The lowest, and up to three others that might be lower at this concentration, were then relaxed in this cell. A form with less symmetry is taken only if it's lower by about 0.03 eV. In r²SCAN+rVV10, a dopant whose valence differs from the replaced atom's began with a moment, and unless one is given lost it, or was lower without it. A hybrid's own relaxation, which wasn't run, might trap a carrier that this leaves free.", "site": "S site, beside 3 W", "point_group": "3m", "keeps_the_site's_symmetry": true, "dopant's_move_ang": 0.27, "bonds_ang": ["W 2.624", "W 2.624", "W 2.624"], "the_replaced_atom's_bonds_ang": ["W 2.409", "W 2.409", "W 2.409"], "atoms_near_the_dopant_ang": ["Br 0.000 0.000 0.000", "W 0.000 1.876 1.834", "W 1.625 -0.938 1.834", "W -1.625 -0.938 1.834", "S -1.595 2.771 0.268", "S 1.602 -2.767 0.268", "S 1.596 2.771 0.268", "S 3.197 -0.004 0.268", "S -1.602 -2.767 0.268", "S -3.197 -0.004 0.268", "S 0.000 0.000 3.339", "S 0.000 1.834 -2.858", "S 1.588 -0.917 -2.858", "S -1.588 -0.917 -2.858", "W 3.158 1.823 1.841", "W -3.158 1.823 1.841", "W 0.000 -3.647 1.841"]}, "lattice_strain": {"method": "r²SCAN+rVV10 in VASP 6.6.1 (our patched build): the doped cell's stress, less the undoped cell's and corrected for the plane waves' cutoff and the forces left on its atoms, over the host's stiffness. This is the strain that would free the cell, to first order, averaged over the dopant's orientations. It includes the free carriers' own effect. The bands below are at the undoped lattice, and the gap's further change is the undoped host's under this strain, in r²SCAN+rVV10.", "known_error": "Against measured lattices, for 17 dopants in Si, Ge, diamond, GaAs, GaSb and two oxides, the median error in the strain over the dopants' density was 0.25 Å³, or 9%, with every sign right, which passed our check. In those oxides, Nb's in SrTiO₃ was 1% too large, and Sn's in In₂O₃ 37% too small. It has no layered host.", "mean_linear_strain_percent": 0.03, "by_axis_percent": {"across c": 0.006, "along c": 0.077}, "linear_strain_over_the_dopants'_density_ang3": 0.81, "gap's_further_change_eV": 0.004}, "bands": {"method": "Each method is a self-consistent run in VASP 6.6.1 (our patched build) on the structure above, with a Gaussian smearing of 0.08 eV and no spin–orbit coupling. Our own script unfolds its orbitals by projecting them on the host's Bloch states. A doped cell's band edge is where most of the weight of the host's edge state has gone, so the dopant's own states may lie in the gap beyond it. Where the dopant splits degenerate states, an edge or valley is the mean of those that fold onto one k-point of the cell. Changes are from the same cell with no dopant, and an edge's own shift is against the mean potential at the cores of the host's atoms beyond the dopant's neighbours. A share on an atom is that of the weight within all the atoms' spheres. Carriers count as free where over half of their orbital (or 35%, if that gives a whole number of them) lies on the host's few states nearest the edge, or nearly all on its nearest dozen, and the edge itself holds some. Two filled orbitals that share one such state evenly count as one. The plane waves reach 330 eV, with the PAW files Br_GW, S_GW and W_sv. Levels are from the doped cell's valence edge, and their ranges are over the k-points that were run. The dopant's own are the states with over a quarter of their weight on it, within the energies that were looked at. For these levels, an edge that isn't well defined is taken as the undoped cell's, aligned by the potential at the cores, or, in a cell with no free carriers or partly filled band, as its lowest empty level, if that is higher.", "known_error": "Which of a dopant's carriers are bound, and its own levels, weren't checked against measurements, and one dopant in a cell can't be a mixture of charge states. Mo on 6.25% of In₂O₃'s In sites has no free electrons here in HSE06, though measured Mo-doped films have 2 to 5×10²⁰ cm⁻³. In our tests on F in ZnO and Al in Si, a cutoff of 620 eV with finer grids moved the meta-GGAs' change of gap, Fermi level and mass by at most 1%. For Al in 54 atoms of Si, a finer k-mesh moved HSE06's by 3%, 1% and under 1%. The array's shape matters. For 147 dopants in two shapes of cell, scaled to one concentration, r²SCAN's change of gap differed by a median of 0.012 eV (28% of it), and for one in ten by over 0.04 eV, or more than its own size.", "r²SCAN, a meta-GGA": {"k_mesh": "3×3×3, through Γ", "spin": "It was started with a moment, and lost it.", "outcome": "The dopant mixes so strongly with the host's conduction band that its electrons are neither clearly free nor clearly bound, so they are given no number, Fermi level or mass.", "undoped_gap_eV": 1.149, "conduction_edge": {"note": "It isn't well defined, since the dopant spreads its weight over levels that lie well apart.", "split_between": [{"shift_eV": -0.095, "weight_percent": 68}, {"shift_eV": 0.042, "weight_percent": 24}]}, "valence_edge": {"shift_eV": -0.015, "weight_kept_percent": 99, "on_the_dopant_percent": 0.1}, "next_valleys": [{"band": "conduction", "at": "0.25 of the way from K to H", "from_the_edge_when_undoped_eV": 0.169, "change_eV": null}], "conduction_band_at_the_level_that_one_electron_for_each_dopant_would_reach": {"slope_over_the_undoped_band's": 0.79, "with_only_the_seven_nearest_put_down_to_the_array": 0.76, "with_the_array's_own_slowing": 0.77, "weight_kept_percent": 61, "on_the_dopant_percent": 4.8, "mostly_in_its_shell": "p", "on_the_replaced_atom_when_undoped_percent": 0.3}, "notes": ["It may also have a state with a moment, as another method does. Their energies weren't compared."]}, "TASK, a meta-GGA made for band gaps": {"k_mesh": "3×3×3, through Γ", "spin": "It was started with a moment, and the array's moments are all parallel. An edge's level is the two spins' mean.", "outcome": "The dopant mixes so strongly with the host's conduction band that its electrons are neither clearly free nor clearly bound, so they are given no number, Fermi level or mass.", "moment_bohr_magnetons": {"cell": 0.91, "in_the_dopant's_sphere": 0.04, "in_its_neighbours'": 0.59}, "undoped_gap_eV": 1.374, "conduction_edge": {"note": "It isn't well defined, since the dopant spreads its weight over levels that lie well apart.", "split_in_the_majority_spin_between": [{"shift_eV": -0.156, "weight_percent": 45}, {"shift_eV": 0.023, "weight_percent": 45}]}, "valence_edge": {"shift_eV": -0.014, "weight_kept_percent": 99, "on_the_dopant_percent": 0.1, "minority_spin_over_majority_eV": 0.015}, "next_valleys": [{"band": "conduction", "at": "0.25 of the way from K to H", "from_the_edge_when_undoped_eV": 0.022, "change_eV": null}], "impurity_bands_in_the_gap": [{"spin": "majority", "mean_eV": 1.29, "range_eV": [1.23, 1.34], "filled_percent": 47, "on_the_dopant_percent": 8, "on_its_neighbours_percent": 49, "can_hold_electrons": 2}], "energies_looked_at_eV": [-1.2, 2.3]}, "LAK, a meta-GGA made for gaps and bonding": {"k_mesh": "3×3×3, through Γ", "spin": "It was started with a moment, and the array's moments are all parallel. An edge's level is the two spins' mean.", "outcome": "The dopant mixes so strongly with the host's conduction band that its electrons are neither clearly free nor clearly bound, so they are given no number, Fermi level or mass.", "moment_bohr_magnetons": {"cell": 0.81, "in_the_dopant's_sphere": 0.03, "in_its_neighbours'": 0.54}, "undoped_gap_eV": 1.193, "conduction_edge": {"note": "It isn't well defined, since the dopant spreads its weight over levels that lie well apart.", "split_in_the_majority_spin_between": [{"shift_eV": -0.14, "weight_percent": 50}, {"shift_eV": 0.033, "weight_percent": 41}]}, "valence_edge": {"shift_eV": -0.015, "weight_kept_percent": 99, "on_the_dopant_percent": 0.1, "minority_spin_over_majority_eV": 0.015}, "next_valleys": [{"band": "conduction", "at": "0.25 of the way from K to H", "from_the_edge_when_undoped_eV": 0.163, "change_eV": null}], "impurity_bands_in_the_gap": [{"spin": "majority", "mean_eV": 1.15, "range_eV": [1.07, 1.19], "filled_percent": 48, "on_the_dopant_percent": 7, "on_its_neighbours_percent": 49, "can_hold_electrons": 1}], "energies_looked_at_eV": [-1.2, 2.2]}, "no_result": {"HSE06": "It wasn't run in this cell."}}, "run_times": ["PBEsol relaxation of a doped cell in VASP, 6 runs (72 atoms): 529 to 1,080 s each on 8 vCPUs (AMD EPYC, Intel Xeon).", "r²SCAN+rVV10 relaxation of a doped cell in VASP, 5 runs (72 to 150 atoms): 1,992 to 7,659 s each on 32 vCPUs (AMD EPYC, Intel Xeon).", "r²SCAN bands of the doped cell in VASP, 2 runs (150 atoms): 2,718 to 5,082 s each on 32 vCPUs (AMD EPYC).", "r²SCAN bands of the undoped cell in VASP (150 atoms): 1,731 s on 32 vCPUs (Intel Xeon).", "r²SCAN bands of the undoped cell with carriers in a uniform background in VASP (150 atoms): 2,369 s on 32 vCPUs (AMD EPYC).", "TASK bands of the doped cell in VASP (150 atoms): 6,907 s on 32 vCPUs (AMD EPYC).", "TASK bands of the undoped cell in VASP (150 atoms): 1,812 s on 32 vCPUs (Intel Xeon).", "LAK bands of the doped cell in VASP (150 atoms): 3,379 s on 32 vCPUs (AMD EPYC).", "LAK bands of the undoped cell in VASP (150 atoms): 2,653 s on 32 vCPUs (AMD EPYC).", "LAK bands of the undoped cell with carriers in a uniform background in VASP (150 atoms): 1,913 s on 32 vCPUs (AMD EPYC).", "r²SCAN+rVV10 stress of the doped cell in VASP (150 atoms): 10,633 s on 32 vCPUs (AMD EPYC).", "r²SCAN+rVV10 stress of the undoped cell in VASP (150 atoms): 2,596 s on 32 vCPUs (AMD EPYC)."]}